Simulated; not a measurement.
{"formula": "ScTiGa6", "space_group": "P4/mmm", "property": "plasma frequency and Fermi velocity", "method": {"name": "r²SCAN", "program": "The DFT code and BoltzTraP2 26.3.1", "known_error": "In our tests on 28 metals, its plasma frequencies missed the measured ones by 13% in the median and were mostly too high, most of all in the magnets Fe and FeSn, at 1.7 and 2.6 times the measured."}, "notes": ["BoltzTraP2 interpolated the bands from 6800 irreducible k-points. The sums over the Fermi surface are at 300 K, without spin–orbit coupling. The plasma frequency is Drude's, unscreened. All electrons are taken to have one mean free path λ, which isn't calculated. Correlations that make electrons heavier are left out."], "values": {"plasma_frequency_eV": 5.56, "rms_fermi_velocity_1e5_m_per_s": 7.49, "resistivity_times_mean_free_path_1e-16_ohm_m2": 12.9, "lowest_plasma_frequency_eV": 5.41, "highest_plasma_frequency_eV": 5.85, "resistivity_times_mean_free_path_along_best_axis_1e-16_ohm_m2": 11.4, "resistivity_times_mean_free_path_along_worst_axis_1e-16_ohm_m2": 13.8}, "structure": {"cell": {"a": 5.676, "c": 3.995}, "sites": [["Sc", "1a", 0, 0, 0], ["Ti", "1c", 0.5, 0.5, 0], ["Ga", "2f", 0, 0.5, 0], ["Ga", "4k", 0.2546, 0.2546, 0.5]], "relaxed_in": "r²SCAN", "starting_structure": "a calculated one from the Alexandria database"}, "ground_state": {"method": "r²SCAN", "program": "dft", "energy_above_hull_meV_per_atom": 31, "magnetic_order": "none"}, "notes_on_the_results": {"notes": ["The plasma frequency is 5.41 eV in the ab plane and 5.85 along c, with a root mean square of 5.56. On their own k-mesh, these sums have 0.34 states per eV and atom at the Fermi level.", "The resistivity times λ is 13.8 × 10⁻¹⁶ Ω m² in the ab plane and 11.4 along c, with a harmonic mean of 12.9."]}, "run_times": {"this_property": ["r²SCAN single point with band energies, 2 runs (8 atoms, 350 k-points): 14 s (bands at 69 k-points) and 17 s (bands at 165 k-points) on 4 vCPUs (AMD EPYC).", "r²SCAN single point with band energies, 11 runs (8 atoms, 350 k-points): from 8 s (bands at 385 k-points) to 35 s (bands at 2,529 k-points) on 16 vCPUs (AMD EPYC), summing to 3.2 min.", "BoltzTraP2, band interpolation and Boltzmann transport, 5 runs (8 atoms, 5 bands): from 12 s (69 irreducible k-points) to 53 s (2,529 irreducible k-points) on 4 vCPUs (Intel Xeon), summing to 1.8 min.", "BoltzTraP2, band interpolation and Boltzmann transport (8 atoms, 5 bands, 6,800 irreducible k-points): 4.0 min on 32 vCPUs (AMD EPYC).", "Together these used 3.1 vCPU-hours."]}}